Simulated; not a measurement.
{"formula": "LaAuSe2", "space_group": "Pbcm", "property": "Bader charges", "method": {"name": "r²SCAN+rVV10, with Bader's analysis of the density", "program": "our DFT code", "known_error": "In our tests on over 100 crystals, our DFT code's and VASP's mean charges of an element differed by 0.01 e in the median, and by about 0.3 e at most, in perchlorates, where our DFT code's match a calculation with all the electrons."}, "notes": ["Sites are numbered by element in the order of the structure's list, and are given only where an element's atoms differ by 0.05 e or more.", "A Bader charge is not an oxidation state: in a salt it's usually smaller, and in an alloy it also counts how the atoms share the space.", "Our own script averages the atoms' charges, and gives any maximum of the density on a bond between two like atoms of a non-metal or metalloid to those atoms.", "The values leave out spin–orbit coupling.", "The remaining notes are on the crystal's structure and ground state.", "The gap in r²SCAN+rVV10 is typically 20 to 30% too narrow, by our tests."], "structure": {"cell": {"a": 6.462, "b": 7.595, "c": 8.062}, "sites": [["La", "4d", 0.1686, 0.0393, 0.25], ["Au", "4c", 0.4946, 0.25, 0], ["Se", "4c", 0.9161, 0.25, 0], ["Se", "4d", 0.3746, 0.4167, 0.25]], "relaxed_in": "r²SCAN+rVV10", "starting_structure": "a calculated one from the Alexandria database"}, "values": {"mean_charges_e": {"La": 1.84, "Au": -0.17, "Se": -0.83}, "charges_of_unlike_sites_e": {"Se1": -1.08, "Se2": -0.59}, "mean_basin_volumes_Å3": {"La": 21.2, "Au": 23.4, "Se": 27.1}}, "ground_state": {"method": "r²SCAN+rVV10", "program": "our DFT code", "energy_above_hull_meV_per_atom": 52, "magnetic_order": "none"}, "run_times": {"this_property": ["Our DFT code, r²SCAN+rVV10 single point with Bader charges (16 atoms, 96 k-points): 51 s on 4 vCPUs (AMD EPYC)."]}}